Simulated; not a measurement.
{"reaction": "Mo(MeCp)(CO)2(NO) → Mo(MeCp)(CO)(NO) + CO", "what": "Loss of CO from dicarbonyl(methylcyclopentadienyl)(nitrosyl)molybdenum as a neutral molecule, in the gas", "ligands": {"MeCp": "methylcyclopentadienyl", "CO": "carbonyl", "NO": "nitrosyl"}, "about": "Each species is calculated as one uncharged molecule in vacuum, in its lowest form found, whatever its form in a real solid, liquid or vapour. Molecules are chosen to fill series, and some have never been made.", "series": ["Loss of CO from Mo(CO)2(NO)Z as a neutral molecule, in the gas"], "method": {"program": "The DFT code, in Gaussian basis sets, with all electrons and scalar relativity (X2C).", "structures": "Shapes, conformers and spins were searched with the learned potential OrbMol-v2. The lowest few of each spin were then relaxed in PBE0-D3(BJ), which also gave the harmonic vibrations. That used x2c-TZVPPall on C and H, and the energies' basis on other atoms.", "energies": "Single points on those structures, each with a search for lower electronic states, in x2c-TZVPPall (quadruple zeta from K on) with added diffuse functions, and with no counterpoise correction. Open shells are unrestricted, and so is a singlet where that lowers it. Each species has the spin that is lowest in ωB97M-V, which is the main method. ωB97M(2) is a double hybrid. Its second-order term can fail badly for a partly filled d shell, above all in the first row.", "CCSD(T)": "On restricted Hartree–Fock orbitals, in x2c-TZVPPall, plus MP2's change on going to x2c-QZVPPall with added diffuse functions. Hf to Hg instead have cc-pwCVTZ-PP and cc-pwCVQZ-PP, with core potentials. The valence is correlated, with any shells just under it, and the rest is frozen. It isn't extrapolated to a complete basis.", "thermal_terms": "An ideal gas at 1 bar, of rigid rotors with PBE0-D3(BJ)'s unscaled harmonic vibrations. The entropy of modes under about 100 cm⁻¹ is damped by Grimme's formula. Only one conformer counts, so entropies and free energies of floppy molecules are rough. All the methods share these terms, and the spin–orbit shift.", "charges_and_bond_orders": "Intrinsic charges and spin populations come from the DFT code's own form of intrinsic atomic orbitals, and bond orders are Wiberg–Mayer indices in similar orbitals.", "spin_orbit_coupling": "Its shift is that of self-consistent two-component PBE0, in a triple-zeta basis with spin–orbit core potentials on heavy atoms. A light degenerate radical has its first-order lowering instead, and a free F, Cl or Br atom has its hydride's shift plus that lowering (an atom's from the DFT code's built-in PBE atom)."}, "check_against_measurements": "On 25 measured binding enthalpies of neutral ligands (mostly CO on transition metals, and amines and ethers on group 13), ωB97M-V is off by a mean of 13 kJ/mol (12%), and misses the marks that were set beforehand. Its changes between like molecules are 52% off, and 23 of the 27 clear ones have the right sign. The other methods' mean errors are PBE0-D3(BJ) 14% (a miss), r²SCAN-D4 17% (a miss), ωB97M(2) 27% (a miss), CCSD(T) 9.9% on 18. CCSD(T)'s leaves out 2 cases with a free Cu atom or opposed spins, withheld by a rule made after this check showed that such values can be far off.", "check_of_the_search": "Of 139 random reactions that were searched again, with 2.5 times the effort and other random starts, 0 of 263 species and 2 of 32 saddles came out over 4 kJ/mol lower. The largest fall in a barrier was 41 kJ/mol (13%). The reaction enthalpies moved by a mean of 0.1 kJ/mol (0.04%). That leaves out 1 whose repeat hadn't ended.", "products_less_reactants": {"enthalpy_at_298_K_kJ_per_mol": {"ωB97M-V": 198.0, "PBE0-D3(BJ)": 227.9, "r²SCAN-D4": 236.7, "ωB97M(2)": 208.8, "CCSD(T)": 202.9}, "agreement": "The 5 values agree on its sign. They span 39 kJ/mol, or 20% of ωB97M-V's.", "its_parts_kJ_per_mol": {"ωB97M-V electronic energy": 205.6, "spin–orbit shift": -0.3, "PBE0-D3(BJ) zero-point energy": -10.0, "heating to 298 K": 2.6}, "PBE0-D3(BJ)_entropy_at_298_K_J_per_mol_K": 153, "ωB97M-V_Gibbs_energy_at_1_bar_kJ_per_mol": {"298 K": 153, "500 K": 120, "700 K": 88}, "D3(BJ)_dispersion's_part_of_PBE0's_value_kJ_per_mol": 8.8}, "the_broken_bond_in_PBE0-D3(BJ)": {"ligand": "CO", "distances_Å": {"Mo–C": 1.977}, "bond_order": 1.01, "relaxed_force_constant_N_per_m": 275, "ligand's_intrinsic_charge_e": -0.07, "ligand's_Bader_charge_e": -0.29, "electronic_energy_to_part_the_unrelaxed_fragments_kJ_per_mol": 251, "their_relaxation_afterwards_kJ_per_mol": {"the rest": -13, "the ligand": -2}}, "ceilings_on_the_rate": {"method": "A rough ceiling, as no path was searched: the equilibrium constant, times the rate at which the two products would rejoin if every collision of hard spheres 5 Å across did so, and at most kT/h. A barrier to rejoining, a change of spin or the need to line up makes the real rate lower, perhaps by powers of ten. It's the forward rate alone, in the high-pressure limit, so a small molecule at a reactor's pressure can be far slower, and a surface far faster. The rates aren't checked against measurements, and an error of 10 kJ/mol changes one 8-fold at 300 °C. The methods share their entropies, whose error can be tenfold too, and isn't in the spread.", "200 °C": {"log10_of_the_rate_per_s": {"ωB97M-V": -3.9, "PBE0-D3(BJ)": -7.2, "r²SCAN-D4": -8.1, "ωB97M(2)": -5.1, "CCSD(T)": -4.4}, "spread_across_methods_in_powers_of_ten": 4.3, "in_ωB97M-V": {"set_by": "the products' parting", "ΔH_kJ_per_mol": 197, "log10_of_the_prefactor_of_exp(−ΔH/RT)_per_s": 17.9}}, "300 °C": {"log10_of_the_rate_per_s": {"ωB97M-V": -0.1, "PBE0-D3(BJ)": -2.8, "r²SCAN-D4": -3.6, "ωB97M(2)": -1.0, "CCSD(T)": -0.5}, "spread_across_methods_in_powers_of_ten": 3.5, "in_ωB97M-V": {"set_by": "the products' parting", "ΔH_kJ_per_mol": 196, "log10_of_the_prefactor_of_exp(−ΔH/RT)_per_s": 17.8}}, "400 °C": {"log10_of_the_rate_per_s": {"ωB97M-V": 2.6, "PBE0-D3(BJ)": 0.3, "r²SCAN-D4": -0.4, "ωB97M(2)": 1.8, "CCSD(T)": 2.2}, "spread_across_methods_in_powers_of_ten": 3.0, "in_ωB97M-V": {"set_by": "the products' parting", "ΔH_kJ_per_mol": 195, "log10_of_the_prefactor_of_exp(−ΔH/RT)_per_s": 17.8}}}, "species": [{"species": "Mo(MeCp)(CO)2(NO)", "name": "dicarbonyl(methylcyclopentadienyl)(nitrosyl)molybdenum", "formula": "C8H7MoNO3", "spin": "singlet", "spins_tried": ["singlet", "triplet", "quintet"], "starts_relaxed": {"by the learned potential": 38, "by DFT, until clearly higher": 10}, "in_PBE0-D3(BJ)": {"bonds_to_the_centre": [{"ligand": "MeCp", "count": 1, "binds": "by 5 of its 5 possible donor atoms", "distances_Å": {"Mo–C": [2.34, 2.347, 2.359, 2.37, 2.391]}, "sum_of_those_bonds'_orders": 1.09, "ligand's_intrinsic_charge_e": -0.3}, {"ligand": "CO", "count": 2, "distances_Å": {"Mo–C": 1.977}, "bond_order": 1.01, "relaxed_force_constant_N_per_m": 275, "ligand's_intrinsic_charge_e": -0.07}, {"ligand": "NO", "count": 1, "distances_Å": {"Mo–N": 1.8}, "bond_order": 1.51, "relaxed_force_constant_N_per_m": 521, "ligand's_intrinsic_charge_e": -0.15}], "angles_degrees": {"C–Mo–C": [89], "C–Mo–MeCp": [121, 122], "C–Mo–N": [91], "MeCp–Mo–N": [131]}, "centre's_charge_e": {"intrinsic": 0.6, "Bader": 1.43}, "dipole_moment_D": 4.11, "highest_filled_level_eV": -6.32, "orbital_gap_eV": 4.58, "zero_point_energy_kJ_per_mol": 361.5, "entropy_at_298_K_J_per_mol_K": 477, "strongest_harmonic_infrared_bands_[cm⁻¹,km/mol]": [[482, 64], [823, 49], [1827, 1363], [2046, 1156], [2111, 744]], "atoms_Å": "Mo 0.000 0.000 0.000; C 1.151 0.583 -1.975; C 1.854 1.204 -0.911; C 2.095 2.667 -0.748; C 2.362 0.174 -0.081; C 1.985 -1.079 -0.636; C 1.234 -0.830 -1.806; H 0.664 1.098 -2.788; H 3.009 2.955 -1.273; H 2.213 2.936 0.301; H 1.275 3.254 -1.161; H 2.952 0.322 0.811; H 2.228 -2.050 -0.232; H 0.820 -1.574 -2.467; C -1.750 -0.435 -0.810; O -2.747 -0.708 -1.301; C -0.787 1.676 0.693; O -1.202 2.665 1.091; N -0.439 -0.876 1.510; O -0.676 -1.463 2.484"}}, {"species": "Mo(MeCp)(CO)(NO)", "name": "carbonyl(methylcyclopentadienyl)(nitrosyl)molybdenum", "formula": "C7H7MoNO2", "spin": "singlet", "spins_tried": ["singlet", "triplet", "quintet"], "electronic_energies_of_other_low_spins_over_this_one_kJ_per_mol": {"triplet": {"ωB97M-V": 22.3, "PBE0-D3(BJ)": 20.4, "r²SCAN-D4": 23.9, "ωB97M(2)": 45.9}}, "starts_relaxed": {"by the learned potential": 90, "by DFT, until clearly higher": 10}, "in_PBE0-D3(BJ)": {"bonds_to_the_centre": [{"ligand": "MeCp", "count": 1, "binds": "by 5 of its 5 possible donor atoms", "distances_Å": {"Mo–C": [2.244, 2.272, 2.338, 2.358, 2.384]}, "sum_of_those_bonds'_orders": 1.43, "ligand's_intrinsic_charge_e": -0.27}, {"ligand": "CO", "count": 1, "distances_Å": {"Mo–C": 1.957}, "bond_order": 1.15, "relaxed_force_constant_N_per_m": 282, "ligand's_intrinsic_charge_e": -0.15}, {"ligand": "NO", "count": 1, "distances_Å": {"Mo–N": 1.782}, "bond_order": 1.64, "relaxed_force_constant_N_per_m": 543, "ligand's_intrinsic_charge_e": -0.22}], "angles_degrees": {"C–Mo–MeCp": [119], "C–Mo–N": [92], "MeCp–Mo–N": [123]}, "centre's_charge_e": {"intrinsic": 0.64, "Bader": 1.31}, "dipole_moment_D": 4.0, "highest_filled_level_eV": -5.64, "orbital_gap_eV": 3.24, "zero_point_energy_kJ_per_mol": 338.2, "entropy_at_298_K_J_per_mol_K": 432, "strongest_harmonic_infrared_bands_[cm⁻¹,km/mol]": [[611, 17], [811, 44], [1784, 1189], [2039, 1143], [3055, 19]], "atoms_Å": "Mo 0.000 0.000 0.000; C 1.280 1.401 -1.400; C 1.257 1.891 -0.059; C 2.440 2.118 0.817; C -0.093 2.227 0.252; C -0.894 1.961 -0.906; C -0.043 1.440 -1.899; H 2.157 1.081 -1.941; H 2.870 3.103 0.619; H 2.162 2.076 1.870; H 3.214 1.371 0.644; H -0.431 2.689 1.167; H -1.956 2.130 -0.997; H -0.352 1.103 -2.878; C -1.410 -0.228 1.337; O -2.197 -0.218 2.177; N 1.196 -0.821 1.035; O 2.060 -1.202 1.729"}}, {"species": "CO", "name": "carbon monoxide", "formula": "CO", "smiles": "[C-]#[O+]", "spin": "singlet"}], "run_times": ["search over shapes, conformers and spins, with the learned potential OrbMol-v2, 3 runs (2 to 20 atoms): 11 to 283 s each on 4 vCPUs (AMD EPYC, Intel Xeon).", "PBE0-D3(BJ) relaxations and vibrations, in the DFT code, 2 runs (18 to 20 atoms): 2,057 to 2,403 s each on 8 vCPUs (AMD EPYC).", "single points in four functionals, with PBE0's charges and bond orders, in the DFT code, 3 runs (18 to 20 atoms): 233 to 655 s each on 8 vCPUs (AMD EPYC).", "PBE0-D3(BJ) relaxations and vibrations, in the DFT code (2 atoms): 6 s on 4 vCPUs (AMD EPYC).", "single points in four functionals, with PBE0's charges and bond orders, in the DFT code (2 atoms): 9 s on 4 vCPUs (AMD EPYC).", "PBE0 single points without and with spin–orbit coupling, in the DFT code, 2 runs (18 to 20 atoms): 16 to 42 s each on 8 vCPUs (AMD EPYC).", "CCSD(T) in a triple-zeta basis, and MP2 in a quadruple-zeta one, in the DFT code (20 atoms): 41 s on one H200.", "CCSD(T) in a triple-zeta basis, and MP2 in a quadruple-zeta one, in the DFT code (18 atoms): 678 s on 32 vCPUs (AMD EPYC).", "PBE0 single points without and with spin–orbit coupling, in the DFT code (2 atoms): 3 s on 4 vCPUs (AMD EPYC).", "CCSD(T) in a triple-zeta basis, and MP2 in a quadruple-zeta one, in the DFT code (2 atoms): 3 s on 4 vCPUs (AMD EPYC).", "PBE0-D3(BJ) single points of the two unrelaxed fragments, in the DFT code (18 atoms): 45 s on 8 vCPUs (AMD EPYC)."]}